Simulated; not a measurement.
{"material": "monolayer SnSe₂ on Pd(100)", "family": "contacts to monolayer semiconductors", "design": {"channel": "SnSe2", "contact": "Pd", "face": "(100)"}, "system": "monolayer SnSe₂ on Pd(100)", "channel": "SnSe₂", "contact": "Pd", "contact_structure": "fcc", "contact_face": "(100)", "method": "One unstrained sheet on a slab of the contact, relaxed in r²SCAN+rVV10 by our DFT code, with 0.1 eV of Gaussian smearing, from a structure that the learned potential PET-MAD had chosen and relaxed. The free sheet's HSE06 band edges, with spin–orbit shifts from r²SCAN in VASP, are placed by the electrostatic potential at the sheet's innermost atoms. The values are the cells' weighted mean.", "check_against_measurements": {"summary": "Against published spectra of 18 monolayers on clean conductors (such as those of Bruix et al.), hole barriers were 0.20 eV off (root mean square, and 0.64 at worst), and the change from one channel to another 0.13 eV off, while three monolayer transistors' electron barriers (Xing et al. and Liu et al.) were 0.16 to 0.63 eV under the calculated ones. The change from one contact to another is much less sure: in those spectra it was 0.23 eV off, no better than predicting no change (0.20), and in devices, mostly of thicker flakes that were calculated as one sheet, it was 0.34 eV off against 0.42, a gain that rests on one laboratory's series, with only 5 of 14 large calculated changes measured at half their size or more. One more measured contact gave no result, as its relaxation didn't settle. A later comparison, with one spectrum each of MoSSe, WSSe, PtTe₂, phosphorene, arsenene and PbI₂ (such as that of Sakano et al.), was worse: their hole barriers were 0.38 eV off (0.73 for phosphorene), and a change of channel 0.41 eV, against 0.73 for predicting none. Beyond those, only the dichalcogenides of Mo and W, PtSe₂, InSe and GaSe were compared. The other properties, the metallic compounds and most of the other contacts weren't.", "properties": {"electron barrier": {"bar": "missed, with an error of 0.23 eV in a change of contact in spectra, against 0.20 for predicting no change, though it met the bar in devices and, over all the spectra, for a change of channel", "least_change_taken_as_resolved": "0.45 eV"}, "hole barrier": {"bar": "missed, with an error of 0.23 eV in a change of contact in spectra, against 0.20 for predicting no change, though it met the bar in devices and, over all the spectra, for a change of channel", "least_change_taken_as_resolved": "0.45 eV"}}, "failed": {"a barrier's change between two contacts, against spectra": "an error in a change of 0.23 eV, against a bar of 0.40 and 0.20 for predicting no change, though it beat that against devices"}}, "limits": "This is an ideal, clean and static contact to an undoped sheet, unlike a metal that is evaporated straight onto one. The free sheet's edges are moved rigidly, which leaves out the contact's screening of the gap and the mixing of their states. Barriers read from transistors can be far lower. Only pure Fe, Co and Ni have spin, and no charge density wave is looked for, though a contact's free top layer can relax into one. The sheet can shift one thin slab's work function by up to about 0.3 eV.", "caution": "Some of these results are doubtful; see the notes after them.", "definitions": "The electron barrier is the sheet's conduction edge less the Fermi level, and the hole barrier the Fermi level less its valence edge. The spacing is between the two facing planes of atoms. The work of separation parts the two without letting either relax.", "free_sheet": {"structure": "1T", "lattice_A": [3.816, 3.816], "ionisation_energy_eV": 6.482, "electron_affinity_eV": 5.047}, "values": {"electron_barrier_eV": 0.132, "hole_barrier_eV": 1.303, "work_function_of_slab_underside_eV": 5.164, "vacuum_level_change_on_adding_sheet_eV": -0.016, "rigid_work_of_separation_J_per_m2": 4.402, "spacing_between_outer_planes_A": 1.596}, "cells": [{"contact_thickness": "5 planes", "contact_strains": [0.0197, -0.0188], "area_A2": 37.84, "weight": 0.5, "values": {"electron_barrier_eV": 0.13, "hole_barrier_eV": 1.305, "work_function_of_slab_underside_eV": 5.161, "vacuum_level_change_on_adding_sheet_eV": -0.013, "rigid_work_of_separation_J_per_m2": 4.365, "spacing_between_outer_planes_A": 1.6}, "largest_force_eV_per_A": 0.013, "structure_from_learned_potential": {"cell_A": [[3.816, 0.0, 0.0], [-1.908, 9.915, 0.0], [0.0, 0.0, 27.843]], "symbols": ["Sn", "Se", "Se", "Sn", "Se", "Se", "Sn", "Se", "Se", "Pd", "Pd", "Pd", "Pd", "Pd", "Pd", "Pd", "Pd", "Pd", "Pd", "Pd", "Pd", "Pd", "Pd", "Pd", "Pd", "Pd", "Pd", "Pd", "Pd", "Pd", "Pd", "Pd", "Pd", "Pd"], "positions_A": [[0.003, 5.78, 18.764], [0.006, 7.942, 20.4], [1.908, 7.295, 16.688], [1.914, 9.245, 19.057], [1.922, 11.321, 20.843], [3.816, 10.16, 16.42], [0.014, 12.311, 19.214], [0.004, 14.689, 20.416], [3.817, 13.887, 16.37], [1.908, 2.033, 14.866], [-0.001, 0.01, 14.874], [1.907, 5.887, 14.794], [-0.001, 3.952, 14.862], [-0.002, 7.939, 15.188], [0.0, 1.983, 12.872], [1.908, 0.0, 12.872], [0.0, 5.949, 12.872], [1.908, 3.966, 12.872], [1.908, 7.932, 12.872], [1.908, 1.983, 10.902], [0.0, 0.0, 10.902], [1.908, 5.949, 10.902], [0.0, 3.966, 10.902], [0.0, 7.932, 10.902], [0.0, 1.983, 8.939], [1.908, 0.0, 8.939], [0.0, 5.949, 8.939], [1.908, 3.966, 8.939], [1.908, 7.932, 8.939], [1.908, 1.983, 7.0], [0.0, 0.0, 7.0], [1.908, 5.949, 7.0], [0.0, 3.966, 7.0], [0.0, 7.932, 7.0]]}, "structure_after_dft": {"cell_A": [[3.816, 0.0, 0.0], [-1.908, 9.915, 0.0], [0.0, 0.0, 27.843]], "symbols": ["Sn", "Se", "Se", "Sn", "Se", "Se", "Sn", "Se", "Se", "Pd", "Pd", "Pd", "Pd", "Pd", "Pd", "Pd", "Pd", "Pd", "Pd", "Pd", "Pd", "Pd", "Pd", "Pd", "Pd", "Pd", "Pd", "Pd", "Pd", "Pd", "Pd", "Pd", "Pd", "Pd"], "positions_A": [[0.003, 5.783, 18.752], [0.004, 7.992, 20.321], [1.911, 7.243, 16.768], [1.912, 9.287, 18.951], [1.912, 11.335, 20.784], [3.818, 10.139, 16.408], [0.004, 12.381, 19.202], [0.003, 14.734, 20.451], [3.816, 13.887, 16.316], [1.908, 2.011, 14.827], [0.001, 0.012, 14.836], [1.908, 5.918, 14.784], [0.0, 3.953, 14.818], [0.001, 7.954, 15.22], [0.0, 1.983, 12.868], [1.908, 0.0, 12.868], [0.0, 5.949, 12.868], [1.908, 3.966, 12.868], [1.908, 7.932, 12.868], [1.908, 1.983, 10.908], [0.0, 0.0, 10.908], [1.908, 5.949, 10.908], [0.0, 3.966, 10.908], [0.0, 7.932, 10.908], [0.0, 1.983, 8.963], [1.908, 0.0, 8.963], [0.0, 5.949, 8.963], [1.908, 3.966, 8.963], [1.908, 7.932, 8.963], [1.908, 1.983, 7.036], [0.0, 0.0, 7.036], [1.908, 5.949, 7.036], [0.0, 3.966, 7.036], [0.0, 7.932, 7.036]]}}, {"contact_thickness": "6 planes", "contact_strains": [0.0197, -0.0188], "area_A2": 37.84, "weight": 0.5, "values": {"electron_barrier_eV": 0.133, "hole_barrier_eV": 1.302, "work_function_of_slab_underside_eV": 5.168, "vacuum_level_change_on_adding_sheet_eV": -0.018, "rigid_work_of_separation_J_per_m2": 4.439, "spacing_between_outer_planes_A": 1.593}, "largest_force_eV_per_A": 0.012, "structure_from_learned_potential": {"cell_A": [[3.816, 0.0, 0.0], [-1.908, 9.915, 0.0], [0.0, 0.0, 29.803]], "symbols": ["Sn", "Se", "Se", "Sn", "Se", "Se", "Sn", "Se", "Se", "Pd", "Pd", "Pd", "Pd", "Pd", "Pd", "Pd", "Pd", "Pd", "Pd", "Pd", "Pd", "Pd", "Pd", "Pd", "Pd", "Pd", "Pd", "Pd", "Pd", "Pd", "Pd", "Pd", "Pd", "Pd", "Pd", "Pd", "Pd", "Pd", "Pd"], "positions_A": [[1.907, -0.17, 20.717], [1.909, 1.988, 22.361], [3.817, 1.347, 18.653], [3.817, 3.294, 21.022], [3.822, 5.375, 22.803], [5.723, 4.208, 18.385], [1.914, 6.364, 21.174], [1.908, 8.743, 22.371], [5.725, 7.936, 18.334], [1.907, 1.988, 17.151], [-0.001, -0.062, 16.759], [1.907, 5.996, 16.831], [-0.002, 3.974, 16.838], [-0.001, 7.918, 16.826], [0.0, 1.983, 14.838], [1.908, 0.0, 14.838], [0.0, 5.949, 14.838], [1.908, 3.966, 14.838], [1.908, 7.932, 14.838], [1.908, 1.983, 12.865], [0.0, 0.0, 12.865], [1.908, 5.949, 12.865], [0.0, 3.966, 12.865], [0.0, 7.932, 12.865], [0.0, 1.983, 10.9], [1.908, 0.0, 10.9], [0.0, 5.949, 10.9], [1.908, 3.966, 10.9], [1.908, 7.932, 10.9], [1.908, 1.983, 8.939], [0.0, 0.0, 8.939], [1.908, 5.949, 8.939], [0.0, 3.966, 8.939], [0.0, 7.932, 8.939], [0.0, 1.983, 7.0], [1.908, 0.0, 7.0], [0.0, 5.949, 7.0], [1.908, 3.966, 7.0], [1.908, 7.932, 7.0]]}, "structure_after_dft": {"cell_A": [[3.816, 0.0, 0.0], [-1.908, 9.915, 0.0], [0.0, 0.0, 29.803]], "symbols": ["Sn", "Se", "Se", "Sn", "Se", "Se", "Sn", "Se", "Se", "Pd", "Pd", "Pd", "Pd", "Pd", "Pd", "Pd", "Pd", "Pd", "Pd", "Pd", "Pd", "Pd", "Pd", "Pd", "Pd", "Pd", "Pd", "Pd", "Pd", "Pd", "Pd", "Pd", "Pd", "Pd", "Pd", "Pd", "Pd", "Pd", "Pd"], "positions_A": [[1.909, -0.174, 20.743], [1.907, 2.036, 22.312], [3.821, 1.304, 18.708], [3.814, 3.334, 20.944], [3.817, 5.384, 22.777], [5.726, 4.198, 18.344], [1.909, 6.42, 21.187], [1.91, 8.775, 22.435], [5.723, 7.934, 18.265], [1.91, 2.002, 17.183], [-0.002, -0.03, 16.733], [1.91, 5.981, 16.768], [0.002, 3.974, 16.779], [-0.001, 7.926, 16.769], [0.0, 1.983, 14.814], [1.908, 0.0, 14.814], [0.0, 5.949, 14.814], [1.908, 3.966, 14.814], [1.908, 7.932, 14.814], [1.908, 1.983, 12.852], [0.0, 0.0, 12.852], [1.908, 5.949, 12.852], [0.0, 3.966, 12.852], [0.0, 7.932, 12.852], [0.0, 1.983, 10.906], [1.908, 0.0, 10.906], [0.0, 5.949, 10.906], [1.908, 3.966, 10.906], [1.908, 7.932, 10.906], [1.908, 1.983, 8.971], [0.0, 0.0, 8.971], [1.908, 5.949, 8.971], [0.0, 3.966, 8.971], [0.0, 7.932, 8.971], [0.0, 1.983, 7.044], [1.908, 0.0, 7.044], [0.0, 5.949, 7.044], [1.908, 3.966, 7.044], [1.908, 7.932, 7.044]]}}], "notes_on_the_results": {"notes": ["in the slab's own method the sheet's conduction edge lies at −0.06 eV from the Fermi level, so with 0.1 eV of smearing electrons enter that band and hold the Fermi level there; the electron barrier uses HSE06's edge with its spin–orbit shift, which lies at +0.19 eV from that one", "a bond in the sheet has changed by over 10%, so the barriers only say where the free sheet's edges would lie"]}, "run_times": ["starting structure from the learned potential PET-MAD, 2 runs (34 to 39 atoms): 42 to 71 s each on 16 vCPUs (AMD EPYC, Intel Xeon).", "r²SCAN+rVV10 relaxation in our DFT code, 2 runs (34 to 39 atoms): 135 to 201 s each on 16 vCPUs (AMD EPYC).", "r²SCAN+rVV10 single point in our DFT code, 2 runs (34 to 39 atoms): 129 to 161 s each on 16 vCPUs (AMD EPYC, Intel Xeon).", "r²SCAN+rVV10 single points on the whole and its two parts in our DFT code, 2 runs (34 to 39 atoms): 59 to 88 s each on 16 vCPUs (AMD EPYC)."]}